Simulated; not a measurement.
{"formula": "Ta4CN3", "space_group": "Pm-3m", "property": "surface energy and work function", "of": {"face": "(2 2 1)", "terminations": ["CN (out of Ta2CN), with Ta2N2 at 0.74 Å beneath it as cut", "2 Ta (out of Ta2CN), with Ta2N2 at 0.73 Å beneath it as cut"]}, "method": {"name": "r²SCAN on a slab", "program": "dft", "known_error": "In our r²SCAN tests, work functions were 0.2 eV too low on average and up to 0.7 (37 faces of 16 crystals), and five elements' mean surface energies within 21% of measurement; compounds' are untested."}, "notes": ["The surface stress is rough: in our test on one face of a metal, it went from 0.8 to 1.9 N/m with the mesh and the thickness.", "The cut shares one plane's atoms unevenly between the two sides, and a face that ends in a whole plane can have very different values.", "The cut breaks 41.1 Ta–Ta (3.12 Å), 25.7 Ta–N (2.21 Å) and 8.6 Ta–C (2.21 Å) bonds per nm², for the two new faces together.", "The slab's two sides differ, so its energy and stress are their means, and any pair of numbers is in the order of the terminations.", "The slab is bare and stoichiometric. A learned potential (PET-OMat) chose its cut and starting positions, from which r²SCAN relaxed it, with its middle held. A reconstruction may have been missed, and no other thickness was tried.", "The values leave out spin–orbit coupling."], "caution": "Some of these results are doubtful; see the notes after them.", "structure": {"cell": {"a": 4.412}, "sites": [["Ta", "1a", 0, 0, 0], ["Ta", "3c", 0, 0.5, 0.5], ["C", "1b", 0.5, 0.5, 0.5], ["N", "3d", 0.5, 0, 0]], "relaxed_in": "r²SCAN", "starting_structure": "an ordered model of a disordered alloy, made by putting other elements into a structure from the Materials Project or the Crystallography Open Database and relaxing it with the learned potential PET-OMat", "slab": {"atoms": 56, "thickness_A": 10.3, "surface_cell": {"a": 6.24, "b": 9.87, "gamma": 71.6}}}, "values": {"mean_surface_energy_J_per_m2": 2.3, "work_function_eV": [4.87, 4.42], "mean_tensile_surface_stress_averaged_over_directions_N_per_m": 1.1, "outer_atoms_move_out_from_slab_middle_A": [{"C": -0.09, "N": -0.22}, {"Ta": -0.28}]}, "ground_state": {"method": "r²SCAN", "program": "dft", "energy_above_hull_meV_per_atom": 284, "magnetic_order": "none"}, "notes_on_the_results": {"notes": ["Relaxed in a learned potential, the crystal itself gains a little by distorting, which may have lowered this surface energy by up to 0.18 J/m².", "Another cut of this face gives 2.3 J/m², as the mean of its two sides."]}, "run_times": {"this_property": ["The learned potential PET-OMat, first guess at the structure, which DFT may not use (8 atoms): 8 s on 4 vCPUs (Intel Xeon).", "The learned potential PET-OMat, screening and relaxations of candidate slabs, 3 runs (at most 112 atoms): from 38 s (1 face) to 84 s (7 faces) on 16 vCPUs (AMD EPYC), summing to 2.8 min.", "r²SCAN relaxation in a fixed cell, 4 runs (36 k-points, cell with vacuum): from 44 s (40 atoms, 11 steps) to 2.4 min (56 atoms, 10 steps) on 16 vCPUs (AMD EPYC), summing to 6.9 min.", "r²SCAN single point, 4 runs (81 k-points, cell with vacuum): from 21 s (40 atoms) to 89 s (56 atoms) on 16 vCPUs (AMD EPYC), summing to 4.5 min.", "r²SCAN single point, 2 runs (8 atoms): 33 s (2,106 k-points) and 55 s (3,645 k-points) on 4 vCPUs (Intel Xeon).", "Together these used 3.9 vCPU-hours.", "These runs were for 4 cuts of its faces together."]}}